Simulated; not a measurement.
{"formula": "Sc3MgCo", "space_group": "P2_1/m", "property": "Bader charges", "method": {"name": "r²SCAN, with Bader's analysis of the density", "program": "our DFT code", "known_error": "In our tests on over 100 crystals, our DFT code's and VASP's mean charges of an element differed by 0.01 e in the median, and by about 0.3 e at most, in perchlorates, where our DFT code's match a calculation with all the electrons."}, "notes": ["Sites are numbered by element in the order of the structure's list, and are given only where an element's atoms differ by 0.05 e or more.", "A Bader charge is not an oxidation state: in a salt it's usually smaller, and in an alloy it also counts how the atoms share the space.", "Our own script averages the atoms' charges, and gives any maximum of the density on a bond between two like atoms of a non-metal or metalloid to those atoms.", "Electrons between the atoms, as in an electride, count as an atom's unless the density has a maximum there.", "The remaining notes are on the crystal's structure and ground state.", "r²SCAN puts the magnetic metals Cr, Fe and Co too low in energy beside many of their compounds, so one that has been made can seem unstable, most of all where that element is among its competing phases.", "r²SCAN can give a metal moments that are too large, or that the real one lacks, and can choose the wrong order."], "caution": "The crystal's structure or ground state is in some doubt; see the notes after the results.", "structure": {"cell": {"a": 8.211, "b": 3.326, "c": 8.83, "beta": 116.51}, "sites": [["Sc", "2e", 0.0207, 0.25, 0.1755], ["Sc", "2e", 0.6405, 0.25, 0.788], ["Sc", "2e", 0.7848, 0.25, 0.459], ["Mg", "2e", 0.3217, 0.25, 0.8869], ["Co", "2e", 0.3842, 0.25, 0.4392]], "relaxed_in": "r²SCAN", "starting_structure": "a calculated one from the Alexandria database"}, "values": {"mean_charges_e": {"Sc": 0.97, "Mg": -0.96, "Co": -1.94}, "charges_of_unlike_sites_e": {"Sc1": 0.65, "Sc2": 1.08, "Sc3": 1.17}, "mean_basin_volumes_Å3": {"Sc": 17.4, "Mg": 31.0, "Co": 24.7}}, "ground_state": {"method": "r²SCAN", "program": "our DFT code", "energy_above_hull_meV_per_atom": 136, "magnetic_order": "ferromagnetic", "kind_of_order_is_decided_in_this_method": false}, "notes_on_the_results": {"notes": ["The remaining notes are on the crystal's structure and ground state.", "The magnetic order is undecided, since the lowest states are too close to rank with confidence."]}, "run_times": {"this_property": ["Our DFT code, r²SCAN single point with Bader charges (10 atoms, 432 k-points, spin-polarised): 82 s on 16 vCPUs (Intel Xeon)."]}}